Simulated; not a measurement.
{"formula": "Cs3Sn4Br12", "space_group": "Im-3m", "property": "optical response and colour of a metal", "method": {"name": "r²SCAN+rVV10", "program": "dft", "known_error": "In our tests on 21 metals, its reflectance near 633 nm missed the measured one by 4 percentage points in the median, but by 19 to 28 in copper, TiN and AuAl₂, and in an earlier test by 38 in VN."}, "notes": ["The spectrum is that of independent particles, without local fields or spin–orbit coupling. The free electrons' damping isn't calculated, but taken as 0.1 eV. The transitions between bands are smeared by 0.1 eV, and their lifetimes, which would smooth peaks and dips, are left out.", "A reflectance is a flat surface's at normal incidence, and the colour is that of its mirror reflection in daylight. They and ε are means over polarisations. The film is free-standing and has that mean ε, and the sunlight is AM1.5G. The sphere is far smaller than the wavelength, and a value for a range is a mean over photon energy.", "The lowest plasmon is taken as the first energy at which ε₁ rises through zero with an ε₂ under 2, or under 5 if that zero is sharp. The strongest peak of energy loss can lie far higher."], "caution": "The crystal's structure or ground state is in some doubt; see the notes after the results.", "structure": {"cell": {"a": 11.375}, "sites": [["Cs", "6b", 0, 0.5, 0.5], ["Sn", "8c", 0.25, 0.25, 0.25], ["Br", "24h", 0, 0.2547, 0.2547]], "relaxed_in": "r²SCAN+rVV10", "starting_structure": "a calculated one from the Alexandria database"}, "values": {"unscreened_plasma_energy_of_free_electrons_eV": 2.18, "lowest_plasmon_eV": 0.98, "interband_onset_eV": 2.14, "width_of_clear_window_above_plasmon_eV": 1.16, "reflectance_percent": {"450 nm": 23, "550 nm": 22, "633 nm": 17, "650 nm": 16}, "permittivity_at_633_nm": {"ε1": 5.6, "ε2": 0.24}, "interband_ε2": {"0.5 eV": 0.18, "0.75 eV": 0.08, "1 eV": 0.04, "1.25 eV": 0.03, "1.5 eV": 0.01, "2 eV": 0.27, "3 eV": 4.9, "5 eV": 3.2}, "colour_CIELAB": {"L*": 53, "a*": -7, "b*": -3, "C*": 7}, "sunlight_absorbed_by_an_opaque_piece_percent": 78, "daylight_through_a_10_nm_film_percent": 75, "absorption_of_a_small_sphere_in_water_um2_per_um3": {"400 to 700 nm": 8.4, "700 to 1350 nm": 1.5}, "mean_interband_ε2_from_800_to_2500_nm": 0.06}, "ground_state": {"method": "r²SCAN+rVV10", "program": "dft", "energy_above_hull_meV_per_atom": 48, "magnetic_order": "none"}, "notes_on_the_results": {"notes": ["With the transitions between bands, the lowest plasmon lies at 0.98 eV, where the mean ε₁ rises through zero and ε₂, with the free electrons' part, is 0.55.", "Up to 8 eV, the mean ε₂ of the transitions between bands has local peaks of 5.1 at 3.2 eV and 3.3 at 5.0 eV. It first reaches 1 at 2.14 eV. It stays under 1 from the plasmon up to 2.14 eV, which is a clear window of 1.16 eV.", "Between 0.5 and 5 eV, a small sphere of it in water absorbs with its most prominent peak at 0.76 eV, where its cross-section for each volume is 71 μm² per μm³ and ε is −3.4 + 1.1i. The sphere's plasmon needs ε₁ near −3.5 and a small ε₂.", "The remaining notes are on the crystal's structure and ground state.", "The crystal's relaxation began in space group Im-3 with 19 atoms in the primitive cell, and ended within 0.03 Å of the higher symmetry of space group Im-3m.", "In our runs, under 1% of the halogen-rich crystals that began from a measured structure were metals without moments. So the real crystal may distort, split its valences or take moments, and have a gap, though HSE06 seldom opened one in such a metal's own structure."]}, "run_times": {"this_property": ["r²SCAN+rVV10 single point with independent-particle optics (19 atoms, 5×5×5 k-mesh, 276 bands, k·p interpolation between the k-points): 69 s on 16 vCPUs (Intel Xeon)."]}}